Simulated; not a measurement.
{"material": "amorphous SiO₂/largely crystalline HfO₂ with an oxide layer of 75% Be and 25% Ti", "family": "dipole layers between amorphous silica and largely crystalline hafnia", "design": {"dopant": "Ti", "codopant": "Be", "share": 75}, "added_cations_1e14_per_cm2": {"Be": 5.44, "Ti": 1.81}, "method": "Learned potentials made this structure. NEP89 quenched the two films, and PET-MAD relaxed them, and then, with every mass set to 25 u, melted the middle of the stack at 5000 K, held it at 3200 K for 4.5 ps, cooled it to 1400 K in 9 ps and then to 100 K, and relaxed it. r²SCAN at 500 eV (PAW, Γ point, dipole correction) then relaxed it for up to 12 steps, towards 0.12 eV/Å. Atoms tagged 0 stayed where the potentials put them, and those tagged 2 moved as one body. The undoped stacks' and crystalline oxides' values were calculated beforehand in the DFT code, with the same PAW files. A threshold shift is the vacuum step of a blank, which is the same stack with a layer of HfO₂, less this stack's.", "check_against_measurements": "This method missed its check: for six elements, differences between mean shifts were 0.32 V off, where 0.25 was allowed and predicting no change gives 0.44. That supports a large change's direction, and not its size. The other quantities are unchecked. No measured shift was compared for Be. Measured with Ti alone, in other stacks: about +0.25 V for 1 nm of its oxide (Maeng et al., Applied Physics Letters 96, 082905, 2010).", "limits": "There is no silicon channel, gate metal or fixed charge, and the layer was put at the interface by hand. The potentials have no explicit long-range electrostatics. PET-MAD's energies favour large dipoles more than r²SCAN's do, so it probably exaggerates differences between layers. The slab's free faces can set its gap. The melt's height is fixed by an assumed volume for each oxide, which the added thickness mostly repeats.", "note": "This is one small glass. Its step scatters from glass to glass by 0.6 to 1.2 V, depending on the layer, so only the mean of many is a prediction. A state's shares are as the DFT code divides it among the atoms, and another division would give other shares.", "zero_of_the_shifts": "The blank only adds HfO₂ to HfO₂, which should shift nothing, yet its vacuum step lies 0.26 ± 0.05 V from that of the stack with no layer, for an unknown cause. So the zero of these shifts is unsure by about that much, and those from the blank were mostly more negative than the measured ones.", "threshold_shift_of_all_cells_V": {"mean": 0.125, "standard_error": 0.074, "cells": 128, "mean_from_the_stack_with_no_layer": 0.389}, "r2SCAN": {"vacuum_step_hafnia_less_silica_eV": -1.153, "slab_gap_eV": 3.393, "highest_filled_state_shares": {"O": 0.95, "Si": 0.01, "Hf": 0.03, "Be": 0.01, "Ti": 0.0}, "lowest_empty_state_shares": {"O": 0.19, "Si": 0.02, "Hf": 0.0, "Be": 0.0, "Ti": 0.78}, "threshold_shift_V": -0.669, "largest_force_left_eV_per_angstrom": 0.649, "dopants": {"Be": {"effective_coordination_number": 3.26, "oxygen_bond_angstrom": 1.592, "share_of_its_oxygens_on_Si": 0.56, "share_of_its_oxygens_on_Hf": 0.61}, "Ti": {"effective_coordination_number": 4.28, "oxygen_bond_angstrom": 1.866, "share_of_its_oxygens_on_Si": 0.44, "share_of_its_oxygens_on_Hf": 0.56}}, "Si_O_Si_bridges": 38, "oxygens_on_one_Si": 20, "O_O_bonds": 0}, "structure_from_the_learned_potentials": {"cell_angstrom": [10.5, 10.5, 27.0], "elements": "O O Si O O O O O O Si Si Si Si O O Si O Si O O O Si Si O O Si O O Si O O O O Si O Si Si O O Si O O O O O O O O Si O O O Si O O O O Si Si Si Si O Si Si O O O O O Si O O Hf O O Hf O Hf Hf O O O Hf Hf O O Hf O Hf O Hf O O O Hf O Hf O O O O O Hf O O O O O O O O O O O O O O O O Hf O O Hf Hf O O O Hf O O Hf Hf O O O Hf O O Hf Hf O Hf Hf Hf Be O Be O O Ti O O Be O Be O Be O Be O Ti O", "tags": "110010010100100011101110111010101001111001101001011001010110000100111010212121212121211122222212111112212222111211112111111211222211222212212122111111111111111111", "positions_angstrom": [[3.251, 0.793, 11.135], [4.634, 8.517, 9.677], [0.344, 5.976, 5.929], [9.718, 9.804, 5.118], [3.424, 4.089, 9.751], [4.152, 6.838, 7.616], [7.251, 0.693, 5.002], [9.387, 4.001, 10.85], [0.529, 8.757, 7.236], [8.738, 1.411, 13.28], [0.458, 9.596, 8.608], [3.5, 6.407, 6.189], [4.144, 8.282, 13.207], [6.832, 5.11, 6.479], [0.654, 3.058, 7.661], [5.507, 4.121, 6.348], [6.926, 10.302, 9.461], [9.381, 8.105, 10.855], [7.866, 5.327, 8.93], [6.113, 8.684, 7.622], [2.927, 2.009, 8.416], [4.192, 2.928, 8.953], [8.517, 5.346, 10.436], [4.323, 5.068, 5.732], [3.078, 6.49, 10.62], [1.044, 1.202, 13.373], [3.411, 7.311, 14.241], [5.189, 3.599, 7.856], [1.321, 2.015, 8.656], [5.562, 2.706, 5.476], [7.413, 5.605, 11.591], [8.28, 10.356, 7.205], [5.652, 0.037, 11.688], [6.818, 10.139, 7.888], [4.544, 0.043, 5.086], [2.242, 10.04, 11.22], [3.433, 5.018, 11.074], [5.206, 7.586, 12.056], [9.766, 9.08, 9.581], [5.759, 1.071, 5.639], [3.595, 9.379, 7.236], [4.975, 4.975, 11.709], [5.128, 2.052, 9.941], [9.48, 6.137, 6.859], [7.067, 8.098, 14.657], [8.721, 3.647, 7.209], [3.735, 7.748, 5.227], [1.733, 9.497, 9.769], [0.486, 8.895, 5.602], [0.816, 2.324, 10.165], [9.563, 6.571, 10.334], [1.92, 6.02, 6.407], [4.563, 8.34, 8.04], [9.218, 1.453, 11.704], [1.916, 9.595, 5.158], [0.666, 2.729, 12.7], [0.292, 7.362, 5.033], [8.239, 7.256, 15.331], [4.756, 1.377, 11.378], [8.717, 0.44, 5.734], [3.476, 9.358, 5.608], [0.119, 4.393, 5.45], [10.071, 3.192, 6.445], [10.221, 2.694, 11.283], [9.642, 1.796, 5.732], [0.574, 0.648, 8.232], [3.111, 8.803, 11.946], [1.086, 0.06, 12.229], [2.606, 4.375, 12.261], [8.234, 5.179, 7.346], [7.539, 0.471, 13.723], [5.866, 0.78, 7.235], [6.622, 6.149, 20.471], [1.028, 3.113, 15.674], [4.873, 7.263, 20.18], [8.317, 4.745, 17.856], [6.621, 4.776, 21.943], [4.882, 4.619, 17.9], [1.375, 3.486, 21.571], [10.093, 8.748, 18.424], [3.124, 4.777, 21.942], [8.504, 2.99, 13.55], [8.374, 8.736, 21.567], [3.078, 2.1, 15.953], [1.376, 9.991, 19.985], [4.672, 5.641, 16.186], [8.432, 9.769, 17.851], [10.064, 0.703, 18.254], [3.122, 6.149, 20.469], [3.123, 10.026, 21.943], [10.123, 0.903, 20.467], [10.123, 4.779, 21.944], [3.124, 2.336, 21.998], [6.624, 7.586, 21.996], [1.354, 9.812, 17.888], [1.375, 4.74, 19.988], [3.083, 6.985, 16.239], [10.1, 6.022, 18.139], [8.831, 6.415, 14.033], [10.083, 3.433, 17.842], [5.174, 0.732, 16.214], [8.372, 4.741, 19.988], [8.374, 3.485, 21.571], [1.687, 5.521, 15.968], [10.123, 2.338, 21.995], [3.122, 7.585, 21.994], [4.873, 2.014, 20.181], [10.123, 7.588, 21.995], [2.968, 3.314, 17.633], [10.118, 8.15, 12.265], [10.104, 1.016, 14.222], [8.372, 9.99, 19.983], [6.666, 9.125, 17.029], [8.228, 0.767, 16.382], [0.63, 5.839, 13.42], [3.894, 8.539, 17.188], [8.373, 7.265, 20.18], [7.853, 5.855, 16.134], [5.244, 3.171, 16.364], [6.439, 9.924, 15.012], [1.359, 8.034, 16.906], [6.674, 0.738, 18.397], [10.1, 1.868, 16.519], [6.623, 0.9, 20.471], [6.573, 5.803, 18.397], [3.15, 0.45, 18.331], [10.122, 10.029, 21.937], [1.374, 8.736, 21.567], [4.873, 9.987, 19.986], [1.375, 2.017, 20.18], [7.86, 4.574, 14.433], [1.36, 4.56, 17.679], [4.874, 4.738, 19.986], [6.624, 2.336, 21.997], [6.624, 10.027, 21.942], [4.874, 8.733, 21.57], [3.103, 5.858, 18.281], [8.373, 2.017, 20.18], [3.123, 0.9, 20.472], [1.643, 4.367, 13.989], [1.373, 7.266, 20.179], [4.931, 9.992, 17.879], [10.122, 6.151, 20.472], [4.874, 3.485, 21.569], [4.821, 4.358, 15.224], [7.78, 8.395, 11.116], [5.217, 3.84, 12.774], [5.95, 4.458, 14.058], [4.994, 2.387, 12.567], [6.254, 9.207, 10.709], [4.807, 9.493, 14.01], [8.116, 3.341, 16.148], [5.99, 6.125, 11.826], [3.465, 3.703, 14.776], [10.126, 6.895, 13.14], [9.176, 8.123, 16.312], [10.357, 7.557, 17.408], [1.34, 0.743, 16.485], [3.82, 7.735, 10.834], [2.397, 1.298, 14.18], [6.71, 2.109, 16.972], [6.766, 3.314, 18.297]]}, "structure_after_r2SCAN": {"cell_angstrom": [10.5, 10.5, 27.0], "elements": "O O Si O O O O O O Si Si Si Si O O Si O Si O O O Si Si O O Si O O Si O O O O Si O Si Si O O Si O O O O O O O O Si O O O Si O O O O Si Si Si Si O Si Si O O O O O Si O O Hf O O Hf O Hf Hf O O O Hf Hf O O Hf O Hf O Hf O O O Hf O Hf O O O O O Hf O O O O O O O O O O O O O O O O Hf O O Hf Hf O O O Hf O O Hf Hf O O O Hf O O Hf Hf O Hf Hf Hf Be O Be O O Ti O O Be O Be O Be O Be O Ti O", "tags": "110010010100100011101110111010101001111001101001011001010110000100111010212121212121211122222212111112212222111211112111111211222211222212212122111111111111111111", "positions_angstrom": [[3.177, 0.894, 11.114], [4.676, 8.589, 9.653], [0.344, 5.976, 5.929], [9.718, 9.804, 5.118], [3.265, 4.096, 9.687], [4.152, 6.838, 7.616], [7.251, 0.693, 5.002], [9.357, 4.024, 10.715], [0.529, 8.757, 7.236], [8.618, 1.507, 13.088], [0.458, 9.596, 8.608], [3.5, 6.407, 6.189], [4.054, 8.431, 13.079], [6.832, 5.11, 6.479], [0.654, 3.058, 7.661], [5.507, 4.121, 6.348], [6.946, 10.315, 9.458], [9.395, 8.113, 10.819], [7.771, 5.33, 8.911], [6.113, 8.684, 7.622], [2.943, 1.995, 8.351], [4.142, 2.969, 8.928], [8.432, 5.333, 10.406], [4.323, 5.068, 5.732], [3.068, 6.629, 10.297], [0.963, 1.322, 13.307], [3.188, 7.507, 14.03], [5.189, 3.599, 7.856], [1.343, 2.006, 8.62], [5.562, 2.706, 5.476], [7.345, 5.526, 11.639], [8.28, 10.356, 7.205], [5.569, 0.083, 11.621], [6.818, 10.139, 7.888], [4.544, 0.043, 5.086], [2.183, 10.128, 11.179], [3.244, 5.186, 10.885], [5.141, 7.625, 12.043], [9.75, 9.071, 9.541], [5.759, 1.071, 5.639], [3.595, 9.379, 7.236], [4.747, 5.023, 11.582], [5.078, 2.136, 9.945], [9.48, 6.137, 6.859], [6.483, 8.304, 14.627], [8.721, 3.647, 7.209], [3.735, 7.748, 5.227], [1.714, 9.539, 9.742], [0.486, 8.895, 5.602], [0.86, 2.354, 10.12], [9.44, 6.573, 10.302], [1.92, 6.02, 6.407], [4.563, 8.34, 8.04], [9.215, 1.517, 11.556], [1.916, 9.595, 5.158], [0.656, 2.835, 12.586], [0.292, 7.362, 5.033], [7.847, 7.598, 15.06], [4.695, 1.44, 11.361], [8.717, 0.44, 5.734], [3.476, 9.358, 5.608], [0.119, 4.393, 5.45], [10.071, 3.192, 6.445], [10.223, 2.751, 11.172], [9.642, 1.796, 5.732], [0.574, 0.648, 8.232], [3.068, 8.869, 11.787], [1.035, 0.12, 12.216], [2.196, 4.89, 12.041], [8.234, 5.179, 7.346], [7.514, 0.416, 13.409], [5.866, 0.78, 7.235], [6.396, 6.68, 20.095], [0.931, 3.4, 15.495], [4.647, 7.793, 19.804], [8.154, 5.167, 17.497], [6.395, 5.307, 21.567], [4.756, 5.059, 17.545], [1.148, 4.016, 21.195], [9.96, 9.269, 17.996], [2.898, 5.307, 21.566], [8.203, 3.04, 13.344], [8.147, 9.266, 21.191], [2.96, 2.414, 15.821], [1.15, 10.521, 19.608], [4.451, 6.021, 15.85], [8.218, 10.211, 17.523], [9.546, 1.304, 17.961], [2.896, 6.68, 20.092], [2.896, 10.557, 21.567], [9.897, 1.433, 20.091], [9.897, 5.309, 21.568], [2.897, 2.866, 21.622], [6.397, 8.116, 21.62], [1.353, 10.012, 17.514], [1.148, 5.271, 19.611], [2.818, 7.374, 16.006], [9.862, 6.517, 17.803], [8.441, 7.066, 13.657], [9.923, 3.918, 17.538], [4.923, 1.104, 15.833], [8.145, 5.271, 19.612], [8.147, 4.016, 21.195], [1.49, 5.868, 15.582], [9.897, 2.868, 21.619], [2.896, 8.116, 21.618], [4.647, 2.545, 19.804], [9.897, 8.119, 21.619], [2.834, 3.83, 17.365], [10.29, 8.051, 12.14], [9.977, 1.219, 14.085], [8.145, 10.521, 19.607], [6.351, 9.544, 16.84], [7.91, 1.088, 15.973], [-0.369, 5.422, 13.416], [3.284, 9.141, 17.038], [8.146, 7.796, 19.803], [7.726, 6.083, 15.702], [5.062, 3.557, 16.054], [6.207, 10.251, 14.757], [1.007, 8.313, 16.39], [6.395, 1.265, 18.031], [9.833, 2.262, 16.239], [6.396, 1.43, 20.094], [6.392, 6.319, 18.01], [3.027, 1.14, 17.886], [9.896, 10.559, 21.561], [1.148, 9.266, 21.191], [4.646, 10.518, 19.61], [1.148, 2.548, 19.804], [7.934, 4.906, 13.915], [1.17, 4.961, 17.383], [4.648, 5.269, 19.609], [6.398, 2.866, 21.62], [6.398, 10.557, 21.566], [4.647, 9.264, 21.193], [2.873, 6.381, 17.922], [8.147, 2.547, 19.803], [2.896, 1.43, 20.095], [1.447, 4.618, 13.841], [1.146, 7.796, 19.802], [4.693, 10.464, 17.55], [9.896, 6.681, 20.095], [4.648, 4.015, 21.193], [4.665, 4.748, 14.89], [7.82, 8.45, 11.153], [5.068, 3.939, 12.68], [5.869, 4.836, 13.756], [4.977, 2.451, 12.55], [6.276, 9.242, 10.72], [4.524, 9.749, 13.837], [8.043, 3.643, 15.867], [5.826, 6.075, 11.994], [3.312, 3.985, 14.455], [9.839, 6.919, 13.05], [8.748, 8.492, 16.064], [10.049, 7.99, 17.02], [1.008, 1.015, 16.328], [3.773, 7.836, 10.71], [2.29, 1.456, 14.146], [6.554, 2.559, 16.615], [6.584, 3.817, 17.936]]}, "run_times": ["melt and quench of 2 cells with the learned potential PET-MAD, 64 runs (162 atoms): 3,351 to 7,059 s each on 4 vCPUs (AMD EPYC).", "r²SCAN relaxation, 128 runs (162 atoms): 124 to 1,234 s each on 16 vCPUs (AMD EPYC, Intel Xeon).", "HSE06 single point, 4 runs (162 atoms): 381 to 1,154 s each on 16 vCPUs (AMD EPYC, Intel Xeon)."]}